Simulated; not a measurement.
{"formula": "CaCo4(TeO3)4Cl2", "space_group": "C2/c", "property": "Bader charges", "method": {"name": "r²SCAN+U+rVV10 (U = 2.3 eV on Co), with Bader's analysis of the density", "program": "our DFT code", "known_error": "In our tests on over 100 crystals, our DFT code's and VASP's mean charges of an element differed by 0.01 e in the median, and by about 0.3 e at most, in perchlorates, where our DFT code's match a calculation with all the electrons."}, "notes": ["A Bader charge is not an oxidation state: in a salt it's usually smaller, and in an alloy it also counts how the atoms share the space.", "Our own script averages the atoms' charges, and gives any maximum of the density on a bond between two like atoms of a non-metal or metalloid to those atoms.", "The values leave out spin–orbit coupling.", "The remaining notes are on the crystal's structure and ground state.", "In our tests on oxides, the gap in r²SCAN with a U missed measured ones by 0.5 eV on average, and was about as often too wide as too narrow.", "r²SCAN+U+rVV10 can choose the wrong magnetic order, or give one to a crystal that really has none."], "values": {"mean_charges_e": {"Ca": 1.63, "Co": 1.43, "Te": 2.32, "Cl": -0.73, "O": -1.27}, "mean_basin_volumes_Å3": {"Ca": 11.3, "Co": 9.7, "Te": 21.0, "Cl": 30.1, "O": 13.5}}, "structure": {"cell": {"a": 19.449, "b": 5.307, "c": 16.831, "beta": 124.7}, "sites": [["Ca", "4e", 0, 0.2291, 0.25], ["Co", "8f", 0.001, 0.274, 0.6134], ["Co", "8f", 0.0975, 0.2869, 0.4854], ["Te", "8f", 0.1266, 0.1925, 0.14], ["Te", "8f", 0.1529, 0.1981, 0.8789], ["Cl", "8f", 0.2463, 0.1866, 0.6073], ["O", "8f", 0.0378, 0.3491, 0.1369], ["O", "8f", 0.0729, 0.1105, 0.5756], ["O", "8f", 0.0827, 0.0079, 0.397], ["O", "8f", 0.0858, 0.4719, 0.8643], ["O", "8f", 0.0942, 0.1079, 0.7486], ["O", "8f", 0.1011, 0.3597, 0.0277]], "relaxed_in": "r²SCAN+U+rVV10 (U = 2.3 eV on Co)", "starting_structure": "a measured one from the Crystallography Open Database"}, "ground_state": {"method": "r²SCAN+U+rVV10", "program": "our DFT code", "energy_above_hull_meV_per_atom": 2, "magnetic_order": "ferrimagnetic"}, "notes_on_the_results": {"notes": ["The remaining notes are on the crystal's structure and ground state.", "Its opposed Co moments are equal, as in an antiferromagnet, and it counts as ferrimagnetic only because no symmetry relates their sites."]}, "run_times": {"this_property": ["Our DFT code, r²SCAN+U+rVV10 single point with Bader charges (46 atoms, 81 k-points, spin-polarised): 2.4 min on 16 vCPUs (AMD EPYC)."]}}